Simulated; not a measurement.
{"step": "SiH3OH* → SiH3* + OH*", "face": "Mo(111)", "about": "Part of a network of reactions for the thermal atomic layer deposition of Mo on itself. The slab was cut from the crystal at rev-vdW-DF2's lattice (a = 3.149 Å), and is 9.7 Å thick, with its lowest 50% of atoms held. In rev-vdW-DF2 its surface energy is 8% above that of the lowest face that was tried, (110). In rev-vdW-DF2's tests of this slab with Cl, CO and an adatom, a finer k-mesh than the energies' moved an energy of adsorption by up to 0.03 eV (1.5%), a wider cell (where the site was the same) by 0.010 eV (0.6%), and more held layers by 0.06 eV (3.7%), where the percentages are of those energies' mean size.", "method": "Plane-wave PAW DFT in our DFT code. rev-vdW-DF2 made the structures and vibrations, from starts that learned potentials proposed, and r²SCAN+rVV10, optB88-vdW and RPBE are single points on those structures. optB88-vdW is close kin to rev-vdW-DF2, so their agreement shows little, and RPBE has no dispersion, so it binds large fragments too weakly. A star marks what is adsorbed. Each fragment is alone in its cell on a clean face, where a film that grows is crowded and rough. Energies are electronic, with no zero-point energy unless they say so. The slab is Mo84, with its lowest 42 atoms held, in a cell of 1.20 nm² by 25 Å, with a dipole correction. Its k-mesh is 2×2 shifted for structures and 3×3 shifted for energies, which are extrapolated from a Gaussian smearing of 0.2 eV. Each energy had a search for lower electronic states. rev-vdW-DF2's also tested for a magnet, and the other methods have spin only where it found one. Wavenumbers are with the slab held still, so by the reduced mass the stretch of a bond to one of its atoms is too low, by up to about half where that atom is much the lighter. Reactants and products are each at their lowest found, and apart, from runs that aren't among those timed here. For a metal complex that any cycle doses, a whole silane, H2, O2, O3 and N2O, that is only among the forms in which it lands from the gas. Free molecules and solids were relaxed in rev-vdW-DF2 too, in cells and meshes of their own, and each method has one cutoff for them and the slab. Atoms count as bonded within 1.22 times the sum of their covalent radii plus 0.1 Å, and hollows of different stacking aren't told apart.", "search": "The learned potential PET-MAD began 18 scans and 40 guesses with the bonds half made, and refined the lowest, which it also tried at 24 other places. Another learned potential climbed from 32 copies of the lowest tops. DFT tried 1 of the lowest paths, and a lower one may exist. Moves between sites and conformers are taken to be faster than the step. One calculator jumped between all these structures, which is the likely cause of any warning on its trajectory's energy.", "known_errors": ["Against 15 barriers of small molecules on Ru, Rh, Ir and NiAl, derived from measurements (three are those of functionals that match molecular beams, one of them RPBE), the mean absolute error was 0.41 eV (46% of the mean size) in rev-vdW-DF2, 0.50 (55%) in r²SCAN+rVV10, 0.35 (39%) in optB88-vdW and 0.16 (18%) in RPBE. On average rev-vdW-DF2 put the 7 from the gas 0.56 eV (77%) too low, the 5 splittings on the surface 0.29 eV (31%) too low and the 3 recombinations 0.28 eV (22%) too high. In rev-vdW-DF2, 29 differences between them of over 0.2 eV (0.87 on average) were 58% off, and 86% had the right sign. So rev-vdW-DF2 missed our pass mark (0.2 eV and 25%, with differences under 50% off and 85% right in sign). RPBE met it. Trends between faces are barely tested. No measured case had a halogen, a precursor or a large ligand, or was on Mo or a silicide.", "A random 162 steps were searched again on PET-MAD alone, about three times as hard and from another seed. In rev-vdW-DF2 its top was over 0.1 eV lower (about 14% of a typical barrier) in 24, and that much higher in 11. Only 10 of the lower ones were converged saddles that lead to the products, and those were at most 0.5 eV lower.", "As a test of the program alone, VASP made r²SCAN+rVV10 single points on the same structures for 1099 steps of smaller fragments without spin. Its barriers differed from our DFT code's by a mean 0.004 eV (0.6% of their mean size), and by at most 0.03."], "outcome": "On the lowest proposed path DFT couldn't converge this step's saddle, so the barrier is only an estimate, which may be too high or too low. The top is no stationary point: DFT relaxed it with its reacting coordinates held where PET-MAD's path was highest, and with springs on any other bond within the adsorbate that was about to part. ", "reaction_energy_eV": {"rev-vdW-DF2": -1.42, "r²SCAN+rVV10": -1.64, "optB88-vdW": -1.27, "RPBE": -1.35, "range": "0.37 eV, 26% of their mean size (0.37 eV without RPBE)", "signs": "agree"}, "in_rev-vdW-DF2": {"apart": {"SiH3OH*": "O to 1 Mo; Si to 3 Mo; H to 1 Mo (×2)", "OH*": "O to 2 Mo", "SiH3*": "Si to 7 Mo; H to 1 Mo (×3)"}, "at_the_top": {"bonds_to_the_slab_Å": {"O1–Mo(s)": [2.05], "Si3–Mo(s)": [2.52, 2.69, 2.9], "H5–Mo(s)": [1.97], "H6–Mo(s)": [1.89]}, "own_bonds_Å": {"O1–H2": 0.97, "O1–Si3": 2.18, "Si3–H4": 1.5, "Si3–H5": 1.63, "Si3–H6": 1.74}, "bader_charge_e": -0.87, "bader_charges_e": {"O1": -1.22, "H2": 0.55, "Si3": 1.57, "H4": -0.62, "H5": -0.61, "H6": -0.54}, "work_function_eV": {"clean": 4.27, "with_it": 4.19}, "d_band_centre_of_the_bonded_atoms_when_clean_eV": -0.12, "largest_move_of_a_slab_atom_Å": 0.14, "wavenumbers_cm-1": "231i 14 94 120 177 293 384 410 547 592 683 799 1024 1190 1321 1431 2101 3632", "structure_Å": "O1 0.00 0.00 1.93; H2 0.61 -0.17 2.67; Si3 -1.01 1.91 1.68; H4 -1.26 1.77 3.14; H5 0.04 3.16 1.84; H6 -2.41 2.94 1.50; Mo(s) 0.17 -0.96 0.12; Mo(s) -0.71 1.40 -0.78; Mo(s) 0.94 3.39 0.10; Mo(s) -3.18 1.95 0.09"}}, "doubts": ["Some of these results are doubtful; see the notes after them."], "notes_on_the_results": {"doubts": ["On PET-MAD the molecule broke as it landed in 31 of 40 tries, so it probably also has a faster way to split than this one."]}, "run_times": ["a search for a fragment's poses with the learned potential PET-MAD (90 atoms): 374 s on 16 vCPUs (AMD EPYC).", "a search for a step's saddles with the learned potential PET-MAD (90 atoms): 1,706 s on 16 vCPUs (Intel Xeon).", "rev-vdW-DF2 search for a saddle and its ends in our DFT code, with the learned potential PET-MAD choosing the steps (90 atoms): 1,451 s on 16 vCPUs (Intel Xeon).", "rev-vdW-DF2 relaxation of a slab in our DFT code (84 atoms): 71 s on 16 vCPUs (Intel Xeon).", "rev-vdW-DF2 single point on a slab in our DFT code, with a search for lower electronic states, 3 runs (84 to 90 atoms): 55 to 929 s each on 16 vCPUs (AMD EPYC, Intel Xeon).", "r²SCAN+rVV10 single point on a slab in our DFT code, with a search for lower electronic states, 2 runs (84 to 90 atoms): 183 to 287 s each on 16 vCPUs (AMD EPYC, Intel Xeon).", "optB88-vdW single point on a slab in our DFT code, with a search for lower electronic states, 2 runs (84 to 90 atoms): 81 to 97 s each on 16 vCPUs (AMD EPYC, Intel Xeon).", "RPBE single point on a slab in our DFT code, with a search for lower electronic states, 2 runs (84 to 90 atoms): 168 to 191 s each on 16 vCPUs (Intel Xeon).", "searches for saddles and their ends with a learned potential, and not DFT (90 atoms): 33 s on one shared H100.", "rev-vdW-DF2 force constants of an adsorbate by finite differences in our DFT code (90 atoms): 858 s on 16 vCPUs (AMD EPYC)."]}